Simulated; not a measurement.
{"material": "amorphous Hf₃₀La₃₀Al₂₁Si₁₉ oxide", "family": "amorphous high-κ oxides", "design": {"base": "Al", "second": "Si", "second_percent": 19, "third": "Hf", "third_percent": 30, "fourth": "La", "fourth_percent": 30, "nitrogen": 0}, "nominal_atomic_percent": {"Al": 7.65, "Hf": 10.93, "La": 10.93, "O": 63.57, "Si": 6.92}, "method": "One cell of this glass, which learned potentials quenched from the melt and DFT then relaxed. One cell's values scatter about the glass's. Springs kept the hot anions from pairing. So fast a quench leaves more disorder than a real glass has, and the composition may really crystallise or unmix. VASP then calculated the cells in r²SCAN+rVV10 at one k-point, without spin. A cell counts as relaxed if no force is over 0.15 eV/Å. A learned potential proposes how the ions follow a strain or a field, and directions in which it slides are pinned. That can leave one cell's modulus a fifth too high. The moduli are Voigt's averages, an upper bound. Neighbours are counted within 1.32 times the cation's usual distance to its three nearest anions, and their means are over the cations. The mean bond length averages each kind of bond's median. The formation energy is from the elements' crystals and molecules, whose runs had their own cutoff and k-meshes, with no correction. The electrons' responses are plain r²SCAN's. The spectrum is of independent electrons on a finer mesh, with the empty bands raised by HSE06's shift. Tauc's line is fitted where α is 30,000 to 200,000 per cm, and no gap is given where it ends well below the cells' lowest transitions. The index is at 633 nm, from ε∞ in a finite field, with that spectrum's dispersion.", "check_against_measurements": {"summary": "Against measurements on dense films and bulk glasses of oxides and oxynitrides, this method's mean error, and its root-mean-square error in a change, were: density 1% low and 5% (45 cases); Young's modulus 18% low and 21% (29 cases); index 1% high and 3% (34 cases); dielectric constant κ 3% low and 37% (76 cases); Tauc gap 13% low and 23% (31 cases, and 1 with no value). Over amorphous materials of all sorts, they were 1% high and 2% for 50 bond lengths, and 1% high and 13% for 53 coordination numbers. No formation energy or thermal conductivity was compared.", "properties": {"density": {"bar": "met", "least_change_taken_as_resolved": "12%"}, "Young's modulus": {"bar": "missed, with an error in a change of 21% (23% among films), against a bar of 11% and 64% for predicting no change", "least_change_taken_as_resolved": "26%"}, "refractive index": {"bar": "missed, with an error in a change of 4.1% among films, against a bar of 3.5% and 19% for predicting no change", "least_change_taken_as_resolved": "7%"}, "dielectric constant κ": {"bar": "missed, with an error in a change of 37% (45% among films), against a bar of 15% and 90% for predicting no change", "least_change_taken_as_resolved": "57%"}, "Tauc gap": {"bar": "missed, with an error in a change of 23%, against a bar of 9% and 39% for predicting no change", "least_change_taken_as_resolved": "26%"}, "mean bond length": {"bar": "missed, with an error in a change of 2.7% among films, against a bar of 2% and 22% for predicting no change", "least_change_taken_as_resolved": "4%"}, "mean coordination number": {"bar": "missed, with an error in a change of 13% (15% among films), against a bar of 10% and 69% for predicting no change", "least_change_taken_as_resolved": "17%"}}}, "known_limit": "In the comparison with measurements, five of nine films with much La or Zr had a calculated κ of 1.6 to 1.8 times the measured one, though two of LaLuO₃ had a third too little. So a rise in κ that comes from adding either may not be real.", "atoms_in_the_cell": {"Al": 8, "Hf": 11, "La": 10, "O": 63, "Si": 7}, "density_g_per_cm3": 5.974, "youngs_modulus_gpa": 102.447, "mean_coordination": 5.75, "mean_bond_length_angstrom": 2.127, "formation_energy_ev_per_atom": -3.507, "static_dielectric_constant": 15.107, "refractive_index": 1.885, "tauc_gap_ev": 5.825, "bulk_modulus_gpa": 94.369, "shear_modulus_gpa": 38.833, "electronic_dielectric_constant": 3.471, "hse06_gap_between_levels_at_gamma_ev": 5.359, "failures": [], "structure_from_the_learned_potential": {"cubic_cell_side_angstrom": 11.012, "positions_angstrom": {"Al": [[6.971, 1.217, 10.001], [2.849, 2.177, 4.887], [10.469, 5.479, 1.877], [1.361, 7.102, 6.692], [3.224, 9.183, 0.164], [1.902, 0.212, 6.644], [4.28, 4.33, 0.975], [5.853, 9.603, 1.732]], "Hf": [[7.995, 7.325, 6.434], [0.106, 3.497, 10.671], [4.976, 1.749, 7.496], [8.239, 3.759, 7.5], [2.317, 6.272, 0.028], [1.914, 2.511, 2.259], [5.174, 4.781, 7.054], [8.146, 8.852, 9.361], [0.109, 8.639, 0.953], [5.421, 6.574, 9.648], [10.331, 6.345, 9.402]], "La": [[6.675, 4.733, 3.73], [0.907, 3.964, 7.248], [2.886, 5.799, 4.093], [2.912, 1.305, 10.005], [5.55, 0.467, 4.347], [2.005, 9.842, 3.828], [7.607, 4.132, 10.86], [10.045, 0.743, 9.041], [4.359, 9.027, 7.236], [9.947, 1.177, 4.842]], "O": [[0.895, 7.801, 10.032], [1.04, 1.654, 0.534], [8.827, 0.728, 7.076], [6.498, 4.94, 8.834], [9.73, 2.092, 0.172], [4.597, 10.068, 0.638], [6.984, 6.447, 0.001], [9.193, 7.817, 0.04], [3.937, 3.455, 7.846], [0.974, 7.685, 5.04], [10.834, 5.852, 3.593], [7.934, 2.422, 9.089], [4.434, 2.023, 5.522], [0.883, 2.464, 9.09], [7.905, 10.759, 9.864], [3.714, 7.652, 10.466], [6.21, 8.436, 9.199], [0.594, 10.737, 5.346], [0.033, 6.386, 7.56], [8.03, 9.275, 7.282], [1.172, 5.128, 9.847], [5.336, 1.386, 9.477], [7.079, 1.916, 0.614], [2.988, 1.122, 3.428], [3.393, 0.516, 7.84], [9.691, 3.219, 6.28], [4.84, 4.82, 5.107], [9.049, 1.078, 2.319], [5.895, 4.315, 1.577], [8.622, 7.029, 8.425], [10.687, 8.505, 2.939], [5.098, 9.273, 3.335], [9.799, 5.076, 0.164], [6.601, 0.063, 2.254], [4.743, 6.647, 7.75], [5.428, 6.668, 3.304], [10.325, 9.297, 9.097], [6.113, 0.017, 6.841], [7.167, 8.509, 1.517], [1.653, 1.936, 6.145], [9.777, 4.375, 8.841], [0.36, 1.193, 2.787], [9.322, 7.502, 5.056], [8.598, 6.154, 2.118], [3.054, 5.409, 1.712], [7.464, 5.407, 6.304], [0.922, 10.739, 8.047], [7.857, 10.791, 4.947], [3.421, 2.786, 0.933], [1.924, 8.433, 7.718], [10.53, 10.559, 0.73], [2.276, 5.647, 6.362], [3.787, 7.871, 5.036], [0.607, 6.636, 1.178], [6.466, 3.05, 6.826], [4.105, 5.163, 10.434], [7.029, 2.332, 3.349], [2.161, 9.956, 9.992], [0.464, 3.936, 1.669], [3.23, 10.385, 5.67], [2.209, 3.549, 3.998], [6.318, 8.071, 5.497], [2.056, 8.905, 1.457]], "Si": [[1.031, 9.254, 8.902], [7.958, 7.211, 1.055], [7.713, 10.715, 6.546], [7.472, 1.399, 2.096], [10.647, 7.363, 4.133], [10.479, 1.064, 1.35], [5.221, 7.919, 4.265]]}}, "structure_relaxed_by_dft": {"cubic_cell_side_angstrom": 10.988, "positions_angstrom": {"Al": [[6.945, 1.216, 9.986], [2.833, 2.159, 4.88], [10.448, 5.463, 1.877], [1.352, 7.09, 6.673], [3.224, 9.154, 0.168], [1.9, 0.192, 6.643], [4.27, 4.317, 0.949], [5.835, 9.605, 1.721]], "Hf": [[7.96, 7.315, 6.431], [0.11, 3.502, 10.643], [4.955, 1.744, 7.486], [8.229, 3.735, 7.472], [2.315, 6.258, 0.016], [1.923, 2.503, 2.257], [5.171, 4.763, 7.017], [8.107, 8.822, 9.363], [0.114, 8.619, 0.936], [5.407, 6.55, 9.612], [10.3, 6.343, 9.382]], "La": [[6.673, 4.755, 3.686], [0.924, 3.951, 7.246], [2.87, 5.788, 4.077], [2.903, 1.286, 9.991], [5.551, 0.489, 4.347], [2.039, 9.783, 3.832], [7.61, 4.123, 10.809], [10.022, 0.727, 9.06], [4.364, 9.005, 7.242], [9.951, 1.16, 4.852]], "O": [[0.903, 7.763, 10.004], [1.035, 1.643, 0.543], [8.816, 0.738, 7.083], [6.48, 4.921, 8.81], [9.709, 2.099, 0.173], [4.585, 10.071, 0.616], [6.981, 6.457, 10.958], [9.187, 7.794, 0.055], [3.913, 3.447, 7.827], [0.967, 7.666, 5.02], [10.797, 5.834, 3.59], [7.908, 2.409, 9.065], [4.416, 2.025, 5.519], [0.876, 2.442, 9.073], [7.867, 10.727, 9.85], [3.721, 7.64, 10.428], [6.167, 8.423, 9.147], [0.608, 10.678, 5.345], [0.021, 6.379, 7.539], [8.017, 9.253, 7.282], [1.177, 5.108, 9.807], [5.313, 1.402, 9.468], [7.076, 1.925, 0.613], [2.991, 1.114, 3.417], [3.387, 0.479, 7.842], [9.698, 3.213, 6.26], [4.831, 4.805, 5.07], [9.043, 1.093, 2.32], [5.888, 4.322, 1.543], [8.583, 7.008, 8.412], [10.646, 8.476, 2.914], [5.074, 9.285, 3.321], [9.78, 5.077, 0.168], [6.595, 0.072, 2.249], [4.733, 6.627, 7.716], [5.417, 6.688, 3.275], [10.289, 9.241, 9.094], [6.107, 0.024, 6.841], [7.15, 8.509, 1.496], [1.642, 1.912, 6.138], [9.745, 4.356, 8.836], [0.37, 1.198, 2.789], [9.285, 7.487, 5.052], [8.56, 6.129, 2.121], [3.044, 5.379, 1.707], [7.432, 5.39, 6.294], [0.904, 10.705, 8.041], [7.858, 10.768, 4.941], [3.417, 2.773, 0.918], [1.922, 8.415, 7.698], [10.504, 10.54, 0.714], [2.273, 5.639, 6.354], [3.75, 7.873, 5.004], [0.603, 6.613, 1.167], [6.451, 3.025, 6.817], [4.075, 5.147, 10.385], [7.027, 2.354, 3.343], [2.132, 9.922, 9.995], [0.455, 3.924, 1.675], [3.25, 10.384, 5.657], [2.203, 3.539, 3.999], [6.282, 8.081, 5.496], [2.074, 8.84, 1.465]], "Si": [[1.023, 9.223, 8.887], [7.939, 7.199, 1.057], [7.706, 10.693, 6.543], [7.465, 1.407, 2.094], [10.607, 7.352, 4.122], [10.467, 1.068, 1.347], [5.196, 7.928, 4.252]]}}, "run_times": ["melt and quench on the learned potential PET-MAD-S 1.6 (with VASP's single points, to correct its pressure), 6 runs (99 to 104 atoms): 7,572 to 10,448 s each on 4 vCPUs (AMD EPYC).", "r²SCAN+rVV10 relaxation in VASP, 6 runs (99 to 104 atoms): 386 to 791 s each on 16 vCPUs (AMD EPYC).", "r²SCAN response to a field in VASP, 4 runs (99 to 104 atoms): 2,423 to 3,012 s each on 16 vCPUs (AMD EPYC).", "r²SCAN+rVV10 force constants in VASP, 4 runs (99 to 104 atoms): 949 to 1,800 s each on 16 vCPUs (AMD EPYC, Intel Xeon).", "r²SCAN+rVV10 elastic constants in VASP, 6 runs (99 to 104 atoms): 1,195 to 4,028 s each on 16 vCPUs (AMD EPYC).", "HSE06 levels in VASP, 4 runs (99 to 104 atoms): 286 to 540 s each on 16 vCPUs (AMD EPYC).", "r²SCAN optical spectrum in VASP, 4 runs (99 to 104 atoms): 640 to 1,458 s each on 16 vCPUs (AMD EPYC, Intel Xeon)."]}